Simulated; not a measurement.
{"material": "amorphous C₇₀H₃₀ at 2.425 g/cm³", "nominal_atomic_percent": {"C": 70.0, "H": 30.0}, "how_its_cells_were_made": "Learned potentials (NEPs) cooled 6 melts of about 127 atoms (starting temperature 4000 K) at 8.8 to 140 K/ps, at the stated density. Of several coolings of each, the amorphous one of lowest energy was annealed by the learned potential PET-MAD. The amorphous ones were 5 from NEP89. VASP, in r²SCAN+rVV10 without spin, then relaxed each glass's atoms at 0 K. Springs hindered gas molecules from forming while it was hot. The density is an input. So fast a quench leaves far more dangling bonds than a real film has, and the composition may really crystallise or unmix.", "remarks": ["Some of these results are doubtful; see the notes after them."], "cell": "Number 4 of 5. One cell's values scatter about the glass's.", "atoms_in_the_cell": {"C": 89, "H": 38}, "structure": {"method": "A learned potential's quench, last relaxed in r²SCAN+rVV10 by our DFT code.", "cubic_cell_side_angstrom": 9.119, "positions_angstrom": {"C": [[6.74, 8.33, 5.36], [4.56, 5.49, 2.7], [1.98, 3.55, 5.04], [8.59, 2.46, 1.06], [2.85, 6.43, 0.7], [8.84, 4.11, 3.18], [3.23, 5.76, 3.02], [4.44, 3.16, 3.95], [0.77, 5.7, 5.84], [5.69, 7.27, 5.23], [5.46, 2.14, 0.59], [4.04, 5.22, 7.16], [7.88, 3.94, 6.15], [8.75, 7.13, 8.38], [8.56, 7.67, 0.71], [1.68, 8.6, 0.76], [1.37, 5.29, 8.33], [2.73, 2.84, 2.12], [6.31, 8.93, 0.51], [1.62, 5.99, 7.03], [6.44, 6.02, 5.08], [1.31, 2.29, 5.53], [3.81, 3.01, 8.12], [7.06, 7.8, 0.83], [4.28, 6.81, 0.68], [0.93, 1.78, 8.29], [2.58, 5.04, 0.04], [2.3, 6.24, 2.1], [4.05, 0.63, 6.75], [1.95, 9.04, 4.62], [6.57, 3.77, 5.6], [0.94, 6.06, 2.42], [6.04, 4.77, 4.74], [8.36, 8.5, 3.24], [0.21, 8.96, 0.77], [7.82, 3.71, 1.03], [8.54, 2.71, 3.66], [8.13, 8.05, 7.41], [7.74, 5.86, 1.87], [8.33, 0.81, 5.24], [4.48, 7.7, 8.66], [7.95, 4.49, 2.13], [8.53, 2.65, 6.36], [6.85, 1.51, 2.37], [2.06, 1.98, 1.28], [0.92, 2.54, 0.5], [5.15, 6.22, 1.57], [3.71, 1.49, 5.69], [6.33, 1.71, 6.98], [6.59, 6.35, 1.06], [3.93, 1.04, 2.99], [9.11, 0.68, 8.6], [1.97, 9.02, 6.12], [8.25, 0.33, 7.63], [5.32, 8.77, 8.6], [5.8, 2.65, 5.93], [6.29, 1.14, 1.05], [2.29, 1.18, 5.35], [1.5, 4.95, 4.72], [5.14, 0.88, 7.67], [4.67, 2.06, 8.55], [8.9, 6.54, 1.7], [7.2, 4.24, 9.0], [3.26, 7.65, 7.81], [7.65, 7.56, 6.25], [7.58, 6.21, 5.85], [3.51, 0.24, 2.0], [2.15, 7.47, 8.91], [8.35, 1.76, 2.37], [3.11, 8.81, 6.97], [1.05, 6.75, 8.21], [4.6, 2.47, 5.2], [5.21, 4.4, 3.59], [0.77, 2.59, 6.99], [8.49, 5.18, 6.08], [9.06, 0.42, 2.3], [4.35, 7.51, 4.71], [0.67, 5.03, 3.47], [2.76, 5.72, 4.42], [6.43, 0.64, 3.51], [9.05, 2.11, 4.93], [3.8, 4.46, 8.47], [6.66, 5.46, 8.96], [2.52, 0.66, 1.14], [3.35, 6.55, 5.29], [3.08, 6.38, 6.81], [7.5, 0.01, 4.3], [7.77, 1.3, 6.59], [3.72, 2.4, 2.98]], "H": [[5.86, 8.92, 3.12], [2.37, 4.38, 0.85], [2.64, 8.51, 4.0], [0.49, 4.67, 8.38], [2.34, 3.83, 2.27], [4.29, 7.53, 3.63], [7.25, 3.69, 8.08], [5.84, 1.21, 4.2], [4.39, 0.6, 3.83], [1.73, 8.07, 1.71], [7.61, 7.95, 2.67], [0.97, 8.99, 4.24], [4.12, 8.5, 5.06], [9.05, 7.76, 3.64], [1.03, 8.88, 6.61], [0.61, 6.68, 5.39], [2.79, 3.69, 5.73], [6.23, 9.1, 5.91], [5.3, 3.0, 1.21], [5.05, 5.61, 7.13], [5.44, 7.21, 6.31], [6.25, 5.87, 8.05], [3.78, 8.32, 2.02], [2.39, 3.24, 4.11], [6.6, 2.34, 7.82], [3.18, 2.75, 7.29], [6.4, 2.47, 2.56], [1.12, 3.58, 0.39], [8.2, 6.2, 8.29], [0.94, 0.59, 2.68], [7.49, 2.83, 3.95], [9.04, 0.07, 5.54], [6.01, 4.04, 2.91], [1.91, 1.31, 8.2], [8.07, 1.83, 0.34], [1.16, 3.57, 7.22], [4.63, 4.62, 0.02], [4.03, 4.53, 6.33]]}}, "density": {"method": "It's an input.", "g_per_cm3": 2.43}, "pressure": {"method": "The static pressure at that density, in r²SCAN+rVV10 by our DFT code.", "known_error": "It was within 1.5 GPa of VASP's in 19 films. It depends on the quench, and isn't a prediction of a deposited film's stress.", "caution": "Some of these results are doubtful; see the notes after them.", "gpa": 16.1, "notes_on_the_results": {"caution": ["At this density the quenched network is strongly compressed, so the values below aren't those of a film that is free of stress."]}}, "thermal_conductivity": {"method": "Calculated by the harmonic theory of Allen and Feldman, in r²SCAN+rVV10 without spin, by our plane-wave PAW DFT code. That relaxed the cell's atoms again at its volume, to 0.003 eV/Å, and found its force constants by perturbation theory, at 500 eV and the k-point (¼, ¼, ¼). They were interpolated to 4×4×4 wavevectors. The long-ranged forces of the Born charges are left out in this cell, where the filled and empty levels at that k-point, which may be a defect's, lie within 0.5 eV, and the levels there are smeared by 0.05 eV. A mode's diffusivity sums its couplings to the others by the heat flux, and we gave that sum's delta function a Gaussian's standard deviation of 2.8 meV, which is four spacings of the lower half of the modes. The modes have Bose–Einstein statistics, and the structure is frozen at every temperature. Anharmonicity, the long free paths of sound waves, any electrons' heat and a film's interfaces are left out.", "known_error": "It failed its check, and can read far too low. For 17 films of silicon nitride, silicon and carbon at room temperature, it gave a median 0.7 of the measured value, and 0.4 to 1.0 for eight in ten. It told them apart no better than one constant does. Hydrogenated silicon came out at a third of the measured value, and a bulk diamond-like carbon at under a tenth. Three carbon films read 0.8 to 1.5 at room temperature, and 0.4 to 0.9 at 100 K.", "cautions": ["Some of these results are doubtful; see the notes after them."], "at_300_k_w_per_m_k": 1.6, "along_x_y_and_z_at_300_k_w_per_m_k": [1.62, 1.62, 1.55], "by_temperature_w_per_m_k": {"100 K": 0.408, "150 K": 0.74, "200 K": 1.06, "250 K": 1.35, "300 K": 1.6, "400 K": 1.98, "500 K": 2.24, "600 K": 2.42}, "notes_on_the_results": {"cautions": ["In this cell, halving or doubling the Gaussian changes the value at 100 K by 27%."]}}, "notes_on_the_results": {"remarks": ["1 of the 6 melts ended with crystallites or stacked layers, and is left out."]}, "run_times": ["r²SCAN+rVV10 relaxation, perturbation theory and Allen–Feldman sums in our DFT code (127 atoms): 524 s on 16 vCPUs (Intel Xeon)."]}